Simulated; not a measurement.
{"formula": "BaGeO3", "space_group": "C2/c", "property": "spin–orbit splittings at the band edges", "method": {"name": "r²SCAN with spin–orbit coupling", "program": "dft", "known_error": "In our tests on 11 semiconductors with no atom heavier than tellurium, r²SCAN's split-off energies were typically 5% under the measured ones (in Carrier and Wei, arXiv:cond-mat/0403409), while its gaps are usually too narrow, and its spin splittings have had only one test against measurement (Sakano et al., arXiv:1205.3005)."}, "notes": ["The bands, and so the gap, were made self-consistent with spin–orbit coupling, with no atom moved.", "The crystal has an inversion, which with time reversal keeps every level twofold, so no band's spins are split.", "Coordinates of k are in the reciprocal axes of the conventional cell.", "The remaining notes are on the crystal's structure and ground state.", "The gap in r²SCAN is typically 20 to 30% too narrow, by our tests."], "values": {"r²SCAN_gap_without_the_coupling_eV": 4.29, "r²SCAN_gap_with_the_coupling_eV": 4.28, "valence_top_at": "zone-boundary point k = (0.5, 0.5, 0)", "conduction_bottom_at": "Γ", "valence_spin_splitting_meV": 0, "valence_spin_splitting_coefficient_α_eV_Å": 0, "conduction_spin_splitting_meV": 0, "conduction_spin_splitting_coefficient_α_eV_Å": 0}, "structure": {"cell": {"a": 13.221, "b": 7.651, "c": 11.681, "beta": 111.69}, "sites": [["Ba", "4c", 0.25, 0.25, 0], ["Ba", "8f", 0.0869, 0.2404, 0.4993], ["Ge", "4e", 0, 0.8319, 0.25], ["Ge", "8f", 0.1243, 0.4577, 0.2468], ["O", "4e", 0, 0.3635, 0.25], ["O", "8f", 0.0479, 0.069, 0.8919], ["O", "8f", 0.1093, 0.3078, 0.7484], ["O", "8f", 0.1253, 0.409, 0.1037], ["O", "8f", 0.2212, 0.4085, 0.3885]], "relaxed_in": "r²SCAN", "starting_structure": "a calculated one from the Alexandria database"}, "ground_state": {"method": "r²SCAN", "program": "dft", "energy_above_hull_meV_per_atom": 0, "magnetic_order": "none"}, "notes_on_the_results": {"notes": ["Without the coupling, neither edge is a threefold level that lies clear of the other bands, so no split-off energy is given."]}, "run_times": {"this_property": ["r²SCAN+SOC single point with band energies (30 atoms, 18 k-points, with a search for the band edges over many further k-points): 40 s on 16 vCPUs (AMD EPYC)."]}}